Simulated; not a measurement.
{"reaction": "Cd(OEt)2 → Cd(OEt) + OEt", "what": "Loss of OEt from diethoxocadmium as a radical, in the gas", "ligands": {"OEt": "ethoxo"}, "about": "Each species is calculated as one uncharged molecule in vacuum, in its lowest form found, whatever its form in a real solid, liquid or vapour. Molecules are chosen to fill series, and some have never been made.", "series": ["Loss of OEt from M(OEt)2 as a radical, in the gas", "Loss of X from CdX2 as a radical, in the gas"], "method": {"program": "The DFT code, in Gaussian basis sets, with all electrons and scalar relativity (X2C).", "structures": "Shapes, conformers and spins were searched with the learned potential OrbMol-v2. The lowest few of each spin were then relaxed in PBE0-D3(BJ), which also gave the harmonic vibrations. That used x2c-TZVPPall on C and H, and the energies' basis on other atoms.", "energies": "Single points on those structures, each with a search for lower electronic states, in x2c-TZVPPall (quadruple zeta from K on) with added diffuse functions, and with no counterpoise correction. Open shells are unrestricted, and so is a singlet where that lowers it. Each species has the spin that is lowest in ωB97M-V, which is the main method. ωB97M(2) is a double hybrid.", "CCSD(T)": "On restricted Hartree–Fock orbitals, in x2c-TZVPPall, plus MP2's change on going to x2c-QZVPPall with added diffuse functions. Hf to Hg instead have cc-pwCVTZ-PP and cc-pwCVQZ-PP, with core potentials. The valence is correlated, with any shells just under it, and the rest is frozen. It isn't extrapolated to a complete basis.", "thermal_terms": "An ideal gas at 1 bar, of rigid rotors with PBE0-D3(BJ)'s unscaled harmonic vibrations. The entropy of modes under about 100 cm⁻¹ is damped by Grimme's formula. Only one conformer counts, so entropies and free energies of floppy molecules are rough. All the methods share these terms, and the spin–orbit shift.", "charges_and_bond_orders": "Intrinsic charges and spin populations come from the DFT code's own form of intrinsic atomic orbitals, and bond orders are Wiberg–Mayer indices in similar orbitals.", "spin_orbit_coupling": "Its shift is that of self-consistent two-component PBE0, in a triple-zeta basis with spin–orbit core potentials on heavy atoms. A light degenerate radical has its first-order lowering instead, and a free F, Cl or Br atom has its hydride's shift plus that lowering (an atom's from the DFT code's built-in PBE atom)."}, "check_against_measurements": "This reaction counts as unchecked, as the check had too few cases like it. On 36 measured main-group bond enthalpies (nearly all to H, halogens or alkyls, and none of them to Ga or In), ωB97M-V is off by a mean of 10 kJ/mol (3.1%), and passes the marks that were set beforehand.", "check_of_the_search": "Of 139 random reactions that were searched again, with 2.5 times the effort and other random starts, 0 of 263 species and 2 of 32 saddles came out over 4 kJ/mol lower. The largest fall in a barrier was 41 kJ/mol (13%). The reaction enthalpies moved by a mean of 0.1 kJ/mol (0.04%). That leaves out 1 whose repeat hadn't ended.", "products_less_reactants": {"enthalpy_at_298_K_kJ_per_mol": {"ωB97M-V": 279.6, "PBE0-D3(BJ)": 258.0, "r²SCAN-D4": 256.2, "ωB97M(2)": 283.2, "CCSD(T)": 288.7}, "agreement": "The 5 values agree on its sign. They span 32 kJ/mol, or 12% of ωB97M-V's.", "its_parts_kJ_per_mol": {"ωB97M-V electronic energy": 293.3, "spin–orbit shift": 0.2, "PBE0-D3(BJ) zero-point energy": -15.3, "heating to 298 K": 1.5}, "PBE0-D3(BJ)_entropy_at_298_K_J_per_mol_K": 190, "ωB97M-V_Gibbs_energy_at_1_bar_kJ_per_mol": {"298 K": 223, "500 K": 182, "700 K": 140}, "D3(BJ)_dispersion's_part_of_PBE0's_value_kJ_per_mol": 8.6}, "the_broken_bond_in_PBE0-D3(BJ)": {"ligand": "OEt", "distances_Å": {"Cd–O": 1.965}, "bond_order": 0.48, "relaxed_force_constant_N_per_m": 280, "ligand's_intrinsic_charge_e": -0.68, "ligand's_Bader_charge_e": -0.59, "electronic_energy_to_part_the_unrelaxed_fragments_kJ_per_mol": 283, "their_relaxation_afterwards_kJ_per_mol": {"the rest": -7, "the ligand": -5}}, "ceilings_on_the_rate": {"method": "A rough ceiling, as no path was searched: the equilibrium constant, times the rate at which the two products would rejoin if every collision of hard spheres 5 Å across did so, and at most kT/h. A barrier to rejoining, a change of spin or the need to line up makes the real rate lower, perhaps by powers of ten. It's the forward rate alone, in the high-pressure limit, so a small molecule at a reactor's pressure can be far slower, and a surface far faster. The rates aren't checked against measurements, and an error of 10 kJ/mol changes one 8-fold at 300 °C. The methods share their entropies, whose error can be tenfold too, and isn't in the spread.", "200 °C": {"log10_of_the_rate_per_s": {"ωB97M-V": -10.9, "PBE0-D3(BJ)": -8.5, "r²SCAN-D4": -8.3, "ωB97M(2)": -11.2, "CCSD(T)": -11.9}, "spread_across_methods_in_powers_of_ten": 3.6, "in_ωB97M-V": {"set_by": "the products' parting", "ΔH_kJ_per_mol": 279, "log10_of_the_prefactor_of_exp(−ΔH/RT)_per_s": 19.9}}, "300 °C": {"log10_of_the_rate_per_s": {"ωB97M-V": -5.4, "PBE0-D3(BJ)": -3.4, "r²SCAN-D4": -3.3, "ωB97M(2)": -5.7, "CCSD(T)": -6.2}, "spread_across_methods_in_powers_of_ten": 3.0, "in_ωB97M-V": {"set_by": "the products' parting", "ΔH_kJ_per_mol": 278, "log10_of_the_prefactor_of_exp(−ΔH/RT)_per_s": 19.9}}, "400 °C": {"log10_of_the_rate_per_s": {"ωB97M-V": -1.6, "PBE0-D3(BJ)": 0.1, "r²SCAN-D4": 0.2, "ωB97M(2)": -1.9, "CCSD(T)": -2.3}, "spread_across_methods_in_powers_of_ten": 2.5, "in_ωB97M-V": {"set_by": "the products' parting", "ΔH_kJ_per_mol": 277, "log10_of_the_prefactor_of_exp(−ΔH/RT)_per_s": 19.9}}}, "species": [{"species": "Cd(OEt)2", "name": "diethoxocadmium", "formula": "C4H10CdO2", "spin": "singlet", "starts_relaxed": {"by the learned potential": 36, "by DFT, until clearly higher": 3}, "in_PBE0-D3(BJ)": {"bonds_to_the_centre": [{"ligand": "OEt", "count": 2, "distances_Å": {"Cd–O": 1.965}, "bond_order": 0.48, "relaxed_force_constant_N_per_m": 280, "ligand's_intrinsic_charge_e": -0.68}], "angles_degrees": {"O–Cd–O": [173]}, "centre's_charge_e": {"intrinsic": 1.36, "Bader": 1.17}, "dipole_moment_D": 1.76, "highest_filled_level_eV": -7.12, "orbital_gap_eV": 5.97, "zero_point_energy_kJ_per_mol": 364.2, "entropy_at_298_K_J_per_mol_K": 425, "strongest_harmonic_infrared_bands_[cm⁻¹,km/mol]": [[586, 74], [1150, 315], [2970, 215], [3019, 105], [3087, 101]], "atoms_Å": "Cd 0.000 0.000 0.000; C 2.134 -1.772 -1.649; C 2.599 -1.349 -0.270; O 1.558 -1.031 0.609; H 1.445 -2.617 -1.580; H 1.619 -0.947 -2.158; H 2.975 -2.065 -2.282; H 3.302 -0.508 -0.369; H 3.163 -2.175 0.184; C -2.288 -0.260 -2.261; C -2.653 0.639 -1.096; O -1.549 1.141 -0.398; H -1.778 -1.166 -1.910; H -3.176 -0.584 -2.810; H -1.625 0.260 -2.955; H -3.333 0.096 -0.422; H -3.214 1.502 -1.477"}}, {"species": "Cd(OEt)", "name": "ethoxocadmium", "formula": "C2H5CdO", "spin": "doublet", "⟨S²⟩_in_ωB97M-V": 0.758, "starts_relaxed": {"by the learned potential": 24, "by DFT, until clearly higher": 2}, "in_PBE0-D3(BJ)": {"bonds_to_the_centre": [{"ligand": "OEt", "count": 1, "distances_Å": {"Cd–O": 2.065}, "bond_order": 0.5, "relaxed_force_constant_N_per_m": 152, "ligand's_intrinsic_charge_e": -0.68}], "centre's_charge_e": {"intrinsic": 0.68, "Bader": 0.55}, "centre's_intrinsic_spin_population": 0.68, "dipole_moment_D": 1.75, "highest_filled_level_eV": -5.97, "orbital_gap_eV": 2.74, "zero_point_energy_kJ_per_mol": 179.8, "entropy_at_298_K_J_per_mol_K": 336, "strongest_harmonic_infrared_bands_[cm⁻¹,km/mol]": [[1161, 53], [1370, 53], [1391, 32], [2957, 103], [3091, 52]], "atoms_Å": "Cd 0.000 0.000 0.000; C 0.753 -0.940 -3.195; C 0.536 -2.039 -2.172; O 0.849 -1.671 -0.867; H 0.573 -1.299 -4.212; H 1.776 -0.561 -3.137; H 0.069 -0.102 -3.014; H -0.496 -2.416 -2.257; H 1.190 -2.887 -2.425"}}, {"species": "OEt", "name": "ethoxyl radical", "formula": "C2H5O", "smiles": "CC[O]", "spin": "doublet", "⟨S²⟩_in_ωB97M-V": 0.754}], "run_times": ["search over shapes, conformers and spins, with the learned potential OrbMol-v2, 3 runs (8 to 17 atoms): 22 to 93 s each on 4 vCPUs (AMD EPYC).", "PBE0-D3(BJ) relaxations and vibrations, in the DFT code (17 atoms): 319 s on 8 vCPUs (AMD EPYC).", "single points in four functionals, with PBE0's charges and bond orders, in the DFT code (17 atoms): 94 s on 8 vCPUs (AMD EPYC).", "PBE0-D3(BJ) relaxations and vibrations, in the DFT code, 2 runs (8 to 9 atoms): 45 to 144 s each on 4 vCPUs (AMD EPYC).", "single points in four functionals, with PBE0's charges and bond orders, in the DFT code, 2 runs (8 to 9 atoms): 31 to 66 s each on 4 vCPUs (AMD EPYC).", "PBE0 single points without and with spin–orbit coupling, in the DFT code, 3 runs (8 to 17 atoms): 18 to 40 s each on 4 vCPUs (AMD EPYC).", "CCSD(T) in a triple-zeta basis, and MP2 in a quadruple-zeta one, in the DFT code (17 atoms): 445 s on 16 vCPUs (AMD EPYC).", "CCSD(T) in a triple-zeta basis, and MP2 in a quadruple-zeta one, in the DFT code, 2 runs (8 to 9 atoms): 27 to 279 s each on 8 vCPUs (AMD EPYC).", "PBE0-D3(BJ) single points of the two unrelaxed fragments, in the DFT code (9 atoms): 10 s on 4 vCPUs (AMD EPYC)."]}